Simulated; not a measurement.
{"formula": "C13H19NO7", "space_group": "P2_1", "property": "relaxed structure and formation energy", "method": {"name": "r²SCAN+rVV10", "program": "dft", "known_error": "On molecular and organic crystals with hydrogen in our tests, none with a Hubbard U, it put 14 formation energies 0.1 eV per atom below their measured enthalpies, and made volumes 5% too small, on average. Its competing phases and elements may have used any of our builds. Put on one zero, their energies agreed within 0.13 meV per atom in nine of ten, but about one magnetic run in fifty ended in another state."}, "notes": ["The hull is built from a list of measured and predicted phases of these elements, in the same method. Most of those were relaxed by a learned potential and then loosely by DFT, which in a few left the potential's cell as it was.", "The formation energy leaves out zero-point energy, which matters with so much hydrogen.", "The cohesive energy is relative to free atoms, and not to free molecules.", "An organic compound can lie far above the hull and still keep, since its bonds change only over high barriers.", "The groups are judged by their atoms' distances, and leave out bonds to metals.", "A label such as C1 counts that element's sites, in the structure's order.", "The formation energy is relative to graphite, H₂ molecules, O₂ molecules and N₂ molecules.", "Our list of phases has no other structure of this formula, so none was compared.", "In a crystal of molecules, the gap in r²SCAN+rVV10 was typically 35 to 45% narrower than by G₀W₀ in our tests."], "structure": {"cell": {"a": 8.133, "b": 7.771, "c": 10.997, "beta": 107.56}, "sites": [["C", "2a", 0.005, 0, 0.058], ["C", "2a", 0.0259, 0.9239, 0.8516], ["C", "2a", 0.0728, 0.2535, 0.5046], ["C", "2a", 0.0633, 0.7482, 0.4281], ["C", "2a", 0.116, 0.9583, 0.9821], ["C", "2a", 0.1385, 0.8956, 0.2642], ["C", "2a", 0.1497, 0.4296, 0.1921], ["C", "2a", 0.1719, 0.5066, 0.9893], ["C", "2a", 0.2436, 0.7692, 0.5216], ["C", "2a", 0.2852, 0.5498, 0.9097], ["C", "2a", 0.3203, 0.9283, 0.3495], ["C", "2a", 0.374, 0.7853, 0.4484], ["C", "2a", 0.4353, 0.4862, 0.1724], ["H", "2a", 0.0517, 0.1488, 0.4357], ["H", "2a", 0.0634, 0.3772, 0.455], ["H", "2a", 0.0565, 0.6252, 0.3774], ["H", "2a", 0.0981, 0.8875, 0.7874], ["H", "2a", 0.1314, 0.7778, 0.2071], ["H", "2a", 0.2222, 0.399, 0.2895], ["H", "2a", 0.2082, 0.574, 0.8119], ["H", "2a", 0.264, 0.3331, 0.6473], ["H", "2a", 0.2475, 0.889, 0.5762], ["H", "2a", 0.3191, 0.0505, 0.3993], ["H", "2a", 0.3621, 0.664, 0.9475], ["H", "2a", 0.3753, 0.4451, 0.9105], ["H", "2a", 0.3787, 0.6624, 0.3997], ["H", "2a", 0.3722, 0.9572, 0.1851], ["H", "2a", 0.3776, 0.2928, 0.5081], ["H", "2a", 0.3964, 0.6032, 0.6422], ["H", "2a", 0.4694, 0.433, 0.2682], ["H", "2a", 0.4732, 0.6215, 0.1775], ["H", "2a", 0.5019, 0.4167, 0.1153], ["O", "2a", 0.0235, 0.8848, 0.3376], ["O", "2a", 0.0846, 0.0385, 0.1838], ["O", "2a", 0.2415, 0.2332, 0.5919], ["O", "2a", 0.2781, 0.9505, 0.0294], ["O", "2a", 0.2733, 0.6244, 0.6031], ["O", "2a", 0.4379, 0.9395, 0.2773], ["O", "2a", 0.4624, 0.3193, 0.4631], ["N", "2a", 0.2477, 0.4714, 0.1161]], "relaxed_in": "r²SCAN+rVV10", "before_relaxation": {"source": "a measured one from the Crystallography Open Database", "space_group": "P2_1", "cell": {"a": 8.251, "b": 8.015, "c": 11.223, "beta": 108.48}, "sites": [["C", "2a", 0.0008, 0, 0.063], ["C", "2a", 0.0173, 0.9296, 0.8597], ["C", "2a", 0.0663, 0.2593, 0.5039], ["C", "2a", 0.0661, 0.7546, 0.4282], ["C", "2a", 0.1093, 0.962, 0.9884], ["C", "2a", 0.1366, 0.8992, 0.2674], ["C", "2a", 0.1554, 0.4334, 0.1827], ["C", "2a", 0.174, 0.5058, 0.9833], ["C", "2a", 0.2466, 0.7743, 0.5208], ["C", "2a", 0.2828, 0.5501, 0.9044], ["C", "2a", 0.3189, 0.9311, 0.3522], ["C", "2a", 0.3733, 0.7916, 0.4485], ["C", "2a", 0.439, 0.4793, 0.1641], ["H", "2a", 0.0432, 0.1701, 0.4424], ["H", "2a", 0.0571, 0.3644, 0.4594], ["H", "2a", 0.0575, 0.6487, 0.383], ["H", "2a", 0.0769, 0.9056, 0.804], ["H", "2a", 0.1306, 0.7972, 0.2181], ["H", "2a", 0.2109, 0.4086, 0.2668], ["H", "2a", 0.2119, 0.5657, 0.819], ["H", "2a", 0.25, 0.3374, 0.65], ["H", "2a", 0.251, 0.8748, 0.5714], ["H", "2a", 0.322, 0.037, 0.3965], ["H", "2a", 0.3438, 0.6513, 0.9352], ["H", "2a", 0.3628, 0.4617, 0.9082], ["H", "2a", 0.3785, 0.6865, 0.4053], ["H", "2a", 0.386, 0.9634, 0.204], ["H", "2a", 0.388, 0.3034, 0.494], ["H", "2a", 0.393, 0.6054, 0.633], ["H", "2a", 0.4711, 0.4487, 0.2512], ["H", "2a", 0.4775, 0.5907, 0.1567], ["H", "2a", 0.4906, 0.4034, 0.1205], ["O", "2a", 0.0257, 0.8894, 0.3405], ["O", "2a", 0.0825, 0.0383, 0.1883], ["O", "2a", 0.2339, 0.2417, 0.5873], ["O", "2a", 0.2693, 0.9562, 0.0343], ["O", "2a", 0.2774, 0.6327, 0.6], ["O", "2a", 0.4344, 0.9405, 0.2819], ["O", "2a", 0.4638, 0.3249, 0.4618], ["N", "2a", 0.2516, 0.4717, 0.1086]]}}, "values": {"formation_energy_eV_per_atom": -0.4, "energy_above_hull_meV_per_atom": 214, "cohesive_energy_eV_per_atom": 4.63, "band_gap_eV": 3.83, "gap_is_direct": true, "least_direct_gap_eV": 3.83, "density_g_per_cm3": 1.51, "volume_Å3_per_atom": 8.28, "magnetic_order": "none", "covalent_groups_of_non_metals_per_formula_unit": {"C13H19NO7": 1}, "dimensions_of_bonding": 0, "is_polar": true, "nearest_neighbours_Å": {"H–O": 0.97, "C–H": 1.08, "C–O": 1.26, "C–N": 1.36}, "neighbours": {"C1 and C5": "1 O at 1.26 to 1.37 Å and 2 C at 1.37 to 1.44 Å", "C2": "1 H at 1.08 Å and 2 C at 1.36 and 1.43 Å (C–C–C 121°)", "C3": "2 H at 1.09 and 1.10 Å (110° apart), 1 O at 1.43 Å and 1 C at 1.51 Å (O–C–C 112°)", "C4, C9, C11 and C12": "1 H at 1.10 Å, 1 O at 1.41 to 1.42 Å and 2 C at 1.51 to 1.52 Å", "C6": "1 H at 1.10 Å, 2 O at 1.40 and 1.41 Å and 1 C at 1.51 Å", "C7": "1 H at 1.08 Å, 1 N at 1.36 Å and 1 C at 1.36 Å (N–C–C 123°)", "C8": "1 N at 1.37 Å and 2 C at 1.37 and 1.49 Å", "C10": "3 H at 1.09 Å and 1 C at 1.49 Å", "C13": "3 H at 1.09 Å and 1 N at 1.47 Å", "H1, H2, H3, H4, H5, H6, H7, H9, H10, H11, H12, H13, H17, H18 and H19": "1 C at 1.08 to 1.10 Å", "H8": "1 O at 0.97 Å, facing 1 O at 2.32 Å (O–H···O 131°)", "H14 and H15": "1 O at 0.98 to 1.00 Å, facing 1 O at 1.65 to 1.70 Å (O–H···O 169 to 175°)", "H16": "1 O at 0.98 Å, facing 1 O at 1.87 Å (O–H···O 145°)", "O1 and O2": "2 C at 1.37 to 1.42 Å (113 to 115° apart)", "O3, O5, O6 and O7": "1 H at 0.97 to 1.00 Å and 1 C at 1.41 to 1.43 Å", "O4": "1 C at 1.26 Å", "N": "3 C (1 at 1.36, 1 at 1.37 and 1 at 1.47 Å)"}, "lowest_mixture_of_other_formulas": [{"formula": "H2O", "space_group": "R-3", "share_of_atoms": 0.45, "formation_energy_eV_per_atom": -1.067, "structure_is_from": "the Materials Project"}, {"formula": "C", "share_of_atoms": 0.312}, {"formula": "NH3·H2O", "space_group": "Pbca", "share_of_atoms": 0.175, "formation_energy_eV_per_atom": -0.675}, {"formula": "CH4", "space_group": "I-43m", "share_of_atoms": 0.062, "formation_energy_eV_per_atom": -0.258, "structure_is_from": "the Materials Project"}], "energy_above_that_mixture_meV_per_atom": 214}, "measured": ["Measured at 253 K: a = 8.251 Å, b = 8.015 Å, c = 11.223 Å and β = 108.48° (Green et al., Dalton transactions, 2010; COD 7024567). The relaxed volume is 5.9% smaller. In the measured cell, the relaxed fractional coordinates put every atom but H within 0.14 Å of its measured place, and every H within 0.37 Å. A measured place of H is often rough, above all where it was found with X-rays, which hardly see H and put it too near the atom that it is bonded to."], "notes_on_the_results": {"notes": ["DFT reaches this structure both by itself and after a learned potential has taken the relaxation's first steps. No distortion of lower symmetry was looked for, except any that an order of spins or orbitals brings, so the crystal may be unstable against one.", "Its volume ends 6% smaller than in the measured structure from which it began. The calculation leaves out thermal and zero-point expansion.", "The strongest bonds, judged by their lengths, form separate C₁₃H₁₉O₇N groups, and the shortest contact between those is H–O at 1.70 Å. Between atoms other than H it is O–O at 2.69 Å.", "No moments survive from a start with parallel spins.", "The band gap is direct, at the zone-boundary point k = (0.5, 0, 0). Here k is in the reciprocal axes of the conventional cell."]}, "run_times": {"relaxation_and_ground_state": ["The learned potential PET-MAD, first guess at the structure, which DFT may not use (80 atoms): 71 s on 4 vCPUs (AMD EPYC).", "r²SCAN+rVV10 single point, 2 runs (80 atoms, 18 k-points, spin-polarised): 19 to 30 s each on 16 vCPUs.", "r²SCAN+rVV10 relaxation, 5 runs (80 atoms): from 20 s (18 k-points, 2 steps) to 2.3 min (18 k-points, 14 steps) on 16 vCPUs, summing to 5.2 min.", "r²SCAN+rVV10 single point with band energies, 2 runs (80 atoms, 18 k-points): 24 s (bands at 44 k-points) and 30 s (bands at 35 k-points) on 16 vCPUs (AMD EPYC).", "Together these used 1.9 vCPU-hours."]}}